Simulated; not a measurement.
{"formula": "BaAu2Br8", "space_group": "I422", "property": "effective masses", "method": {"name": "r²SCAN+rVV10 without spin–orbit coupling or phonons, as the bare bands' conductivity masses, averaged over each edge's carriers at 300 K", "program": "The DFT code and BoltzTraP2 26.3.1"}, "notes": ["A carrier's mass is the harmonic mean over directions.", "The distance to the next band is the least at one k-point, among the states within 0.1 eV of the edge.", "Spin–orbit coupling on its heavy atoms can change the masses markedly.", "Coordinates of k are in the reciprocal axes of the conventional cell."], "caution": "Some of these results are doubtful; see the notes after them.", "values": {"electron_mass_mₑ": 0.64, "electron_masses_by_direction_mₑ": {"in the ab plane": 0.9, "along c": 0.4}, "electron_density_of_states_mass_mₑ": 1.3, "effective_density_of_conduction_states_at_300_K_per_cm3": 3.9e+19, "conduction_bottom_at": "zone-boundary point k = (0.5, 0.5, 0)", "distance_to_the_next_conduction_band_eV": 0.52, "hole_mass_mₑ": 3.1, "hole_masses_by_direction_mₑ": {"in the ab plane": 4.0, "along c": 2.2}, "hole_density_of_states_mass_mₑ": 6.2, "effective_density_of_valence_states_at_300_K_per_cm3": 3.9e+20, "valence_top_at": "near k = (0, 0, 0.89)", "distance_to_the_next_valence_band_eV": 0.0}, "structure": {"cell": {"a": 7.421, "c": 13.146}, "sites": [["Ba", "2a", 0, 0, 0], ["Au", "4d", 0, 0.5, 0.25], ["Br", "16k", 0.1549, 0.3185, 0.6208]], "relaxed_in": "r²SCAN+rVV10", "starting_structure": "a calculated one from the Alexandria database"}, "ground_state": {"method": "r²SCAN+rVV10", "program": "dft", "energy_above_hull_meV_per_atom": 25, "magnetic_order": "none"}, "notes_on_the_results": {"notes": ["The remaining notes are on the crystal's structure and ground state.", "In our tests on compounds of Rh, Ir, Pd, Pt or Au with oxygen or a halogen, so narrow a gap in r²SCAN+rVV10 was typically 45 to 65% narrower than HSE06's, which may itself be too wide."], "on_the_method": {"known_error": "We have no test on bands as narrow as its holes', whose masses depend strongly on the functional, and whose real carriers often hop as small polarons."}}, "run_times": {"this_property": ["r²SCAN+rVV10 single point with band energies (11 atoms, 75 k-points, bands at 22 k-points): 27 s on 4 vCPUs (Intel Xeon).", "r²SCAN+rVV10 single point with band energies, 5 runs (11 atoms, 75 k-points): from 18 s (bands at 81 k-points) to 33 s (bands at 320 k-points) on 16 vCPUs (Intel Xeon), summing to 2.1 min.", "BoltzTraP2, band interpolation and Boltzmann transport (11 atoms, 6 bands, 446 irreducible k-points): 7 s on 4 vCPUs (AMD EPYC).", "Together these used 37 vCPU-minutes."]}}